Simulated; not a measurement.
{"formula": "C8H7NO2", "space_group": "P2_1", "property": "refractive index and optical absorption", "method": {"name": "r²SCAN+rVV10 by independent particles, moved to HSE06's gap, without excitons, local fields, phonons or spin–orbit coupling", "program": "dft", "known_error": "In our tests on three crystals of molecules or rare-gas atoms the refractive index was 6 to 9% too high, partly because their relaxed cells are denser than the measured ones."}, "notes": ["Local fields, which are strong in a molecule or a molecular ion, would lower the index most along its bonds, and can halve the birefringence, though they hardly changed a carbonate's.", "The onsets rest on HSE06's gap, which is too narrow in such crystals, and leave out excitons, which lower a real edge and so take back much of that error, or reverse it. In our two tests, that gap lay 0.3 and 0.4 eV above the measured edge of absorption.", "Coordinates of k are in the reciprocal axes of the conventional cell.", "The remaining notes are on the crystal's structure and ground state.", "In a crystal of molecules, the gap in r²SCAN+rVV10 was typically 35 to 45% narrower than by G₀W₀ in our tests."], "caution": "The crystal's structure or ground state is in some doubt; see the notes after the results.", "structure": {"cell": {"a": 3.824, "b": 7.029, "c": 12.23, "beta": 95.45}, "sites": [["C", "2a", 0.0445, 0, 0.1627], ["C", "2a", 0.021, 0.2605, 0.2928], ["C", "2a", 0.1299, 0.6379, 0.6365], ["C", "2a", 0.1116, 0.1907, 0.1918], ["C", "2a", 0.1069, 0.3808, 0.7663], ["C", "2a", 0.1948, 0.4474, 0.6646], ["C", "2a", 0.3609, 0.3231, 0.5897], ["C", "2a", 0.3958, 0.4796, 0.131], ["H", "2a", 0.1192, 0.9489, 0.0845], ["H", "2a", 0.0664, 0.4074, 0.3169], ["H", "2a", 0.2021, 0.6889, 0.558], ["H", "2a", 0.161, 0.2344, 0.7891], ["H", "2a", 0.3245, 0.2354, 0.0451], ["H", "2a", 0.3598, 0.5447, 0.2108], ["H", "2a", 0.4167, 0.3912, 0.5115], ["O", "2a", 0.4505, 0.0623, 0.9389], ["O", "2a", 0.5622, 0.6562, 0.3915], ["N", "2a", 0.2689, 0.3016, 0.1158]], "relaxed_in": "r²SCAN+rVV10", "starting_structure": "a measured one from the Crystallography Open Database"}, "values": {"refractive_index_at_long_wavelengths": 1.89, "electronic_permittivity": 3.56, "refractive_index_at_589_nm": 1.99, "refractive_index_at_589_nm_by_polarisation": {"at 36° from a": 1.56, "at 31° from c": 2.17, "along b": 2.18}, "birefringence_at_long_wavelengths": 0.503, "birefringence_at_589_nm": 0.612, "abbe_number": 9.9, "onset_of_direct_absorption_at_1_per_μm_eV": 3.57, "onset_above_band_gap_eV": 0.06, "onset_of_direct_absorption_at_10_per_μm_eV": 3.57, "direct_absorption_at_589_nm_per_μm": 0, "efficiency_of_an_ideal_solar_cell_0.5_μm_thick_by_direct_absorption_percent": 1.0}, "ground_state": {"method": "r²SCAN+rVV10", "program": "dft", "energy_above_hull_meV_per_atom": 213, "magnetic_order": "none"}, "notes_on_the_results": {"notes": ["Every transition is moved up by 0.72 eV, which makes the least direct gap 3.57 eV, as in HSE06. The band gap in HSE06 is 3.51 eV, and without phonons nothing is absorbed between the two.", "The transition across r²SCAN+rVV10's least direct gap, at a point near k = (0.5, 0.26, −0.28), is weak: its Kane energy 2|p|²/m is 0.75 eV, as a mean over polarisations. The first transition at that point whose mean Kane energy is 1 eV or more lies 0.20 eV higher. But absorption is strong just above that gap, so the transition across the least direct gap doesn't describe the edge.", "The polarisations' onsets lie close together: their spread, from where one reaches 1 per μm to where all do, is 0.05 eV.", "Up to 11 eV, the mean ε₂, smoothed by 0.1 eV, has peaks of 5.9 at 4.3 eV, 3.2 at 5.6 eV, 2.0 at 7.4 eV and 1.6 at 7.9 eV.", "The remaining notes are on the crystal's structure and ground state.", "The crystal's relaxation moved far from the starting structure.", "Its volume ends 8% smaller and its cell's a ends 13% shorter than in the measured structure from which it began. The calculation leaves out thermal and zero-point expansion."]}, "run_times": {"this_property": ["HSE06 single point with band energies (36 atoms, 36 k-points, bands at 8 k-points): 32 s on 16 vCPUs (AMD EPYC).", "r²SCAN+rVV10 single point with independent-particle optics (36 atoms, 48 k-points, 139 bands, k·p interpolation between the k-points): 22 s on 16 vCPUs (AMD EPYC).", "r²SCAN+rVV10 single point with independent-particle optics (36 atoms, 48 k-points, 1 k-point for the optics, 50 empty bands): 22 s on 16 vCPUs (AMD EPYC).", "Together these used 20 vCPU-minutes."]}}